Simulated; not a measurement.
{"formula": "LiAu3TiTe4", "space_group": "P-43m", "property": "refractive index and optical absorption", "method": {"name": "r²SCAN+rVV10 by independent particles, moved to HSE06's gap, without excitons, local fields, phonons or spin–orbit coupling", "program": "dft", "known_error": "In our tests on 54 crystals with direct gaps over 1.2 eV, it missed the refractive index measured below the gap by 3% on average, while Abbe numbers were about a quarter too high, and absorption near the edge was often only half the measured."}, "notes": ["If p, d or f levels of Au and Te form a band edge, spin–orbit coupling mixes them, which can brighten a weak or forbidden transition, though not one that parity forbids.", "The onsets share the error of HSE06's gap. In our tests on 150 semiconductors to which it gave 1 to 4 eV, HSE06 missed the measured gap by 0.3 eV on average, and was up to about 1 eV too narrow in ionic ones.", "Coordinates of k are in the reciprocal axes of the conventional cell.", "The remaining notes are on the crystal's structure and ground state.", "Without spin–orbit coupling, a narrow gap in r²SCAN+rVV10 of a compound of Sb, Te, Hg or Tl can be too wide as well as too narrow."], "caution": "Some of these results are doubtful; see the notes after them.", "values": {"refractive_index_at_long_wavelengths": 3.23, "electronic_permittivity": 10.5, "refractive_index_at_589_nm": 4.67, "abbe_number": null, "onset_of_direct_absorption_at_1_per_μm_eV": 1.81, "onset_above_band_gap_eV": 0.29, "onset_of_direct_absorption_at_10_per_μm_eV": 1.86, "direct_absorption_at_589_nm_per_μm": 27, "efficiency_of_an_ideal_solar_cell_0.5_μm_thick_by_direct_absorption_percent": 21.8}, "structure": {"cell": {"a": 6.298}, "sites": [["Li", "1a", 0, 0, 0], ["Au", "3c", 0, 0.5, 0.5], ["Ti", "1b", 0.5, 0.5, 0.5], ["Te", "4e", 0.2535, 0.2535, 0.2535]], "relaxed_in": "r²SCAN+rVV10", "starting_structure": "a calculated one from the Open Quantum Materials Database"}, "ground_state": {"method": "r²SCAN+rVV10", "program": "dft", "energy_above_hull_meV_per_atom": 63, "magnetic_order": "none"}, "notes_on_the_results": {"notes": ["Every transition is moved up by 0.48 eV, which makes the least direct gap 1.77 eV, as in HSE06. The band gap in HSE06 is 1.52 eV, and without phonons nothing is absorbed between the two.", "The transition across r²SCAN+rVV10's least direct gap, at a point near k = (0.5, 0.5, 0.33), is forbidden or nearly so: its Kane energy 2|p|²/m is under 0.01 eV. The first transition at that point whose mean Kane energy is 1 eV or more lies 0.30 eV higher. But absorption is strong just above that gap, so the transition across the least direct gap doesn't describe the edge.", "Up to 9 eV, the mean ε₂, smoothed by 0.1 eV, has peaks of 19 at 2.4 eV, 10 at 3.6 eV and 8.5 at 7.0 eV.", "Light of 589 nm lies above the direct gap, so the index there is the real part of a complex one, which we haven't tested and which can change fast with the wavelength. The index doesn't rise from 656 nm to 486, where it is 4.62 and 3.05, so it has no Abbe number.", "Sunlight (AM1.5G) offers 28.4 mA/cm² above the band gap of 1.52 eV, of which a film 500 nm thick on a mirror, with no reflection at its front, absorbs 19.6 by direct transitions. With only the radiative loss of a perfect absorber with that gap, a film's efficiency would be 21.8%.", "Spin–orbit coupling, which is left out, narrows the band gap by 0.09 eV, but hardly changes the least direct one."]}, "run_times": {"this_property": ["HSE06 single point with band energies (9 atoms, 54 k-points, bands at 5 k-points): 39 s on 16 vCPUs (Intel Xeon).", "r²SCAN+rVV10 single point with independent-particle optics (9 atoms, 5×5×5 k-mesh, 118 bands, k·p interpolation between the k-points): 56 s on 4 vCPUs (Intel Xeon).", "r²SCAN+rVV10 single point with independent-particle optics (9 atoms, 5×5×5 k-mesh, 1 k-point for the optics, 20 empty bands): 36 s on 4 vCPUs (Intel Xeon).", "Together these used 17 vCPU-minutes."]}}